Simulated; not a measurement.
{"formula": "C2H7BaO8P", "space_group": "P2_1/c", "property": "Bader charges", "method": {"name": "r²SCAN+rVV10, with Bader's analysis of the density", "program": "our DFT code", "known_error": "In our tests on over 100 crystals, our DFT code's and VASP's mean charges of an element differed by 0.01 e in the median, and by about 0.3 e at most, in perchlorates, where our DFT code's match a calculation with all the electrons."}, "notes": ["Sites are numbered by element in the order of the structure's list, and are given only where an element's atoms differ by 0.05 e or more.", "A Bader charge is not an oxidation state: in a salt it's usually smaller, and in an alloy it also counts how the atoms share the space.", "Our own script averages the atoms' charges, and gives any maximum of the density on a bond between two like atoms of a non-metal or metalloid to those atoms.", "The remaining notes are on the crystal's structure and ground state.", "The gap in r²SCAN+rVV10 is typically 20 to 30% too narrow, by our tests."], "structure": {"cell": {"a": 6.18, "b": 11.793, "c": 12.17, "beta": 119.32}, "sites": [["Ba", "4e", 0.1377, 0.0775, 0.1914], ["H", "4e", 0.058, 0.6568, 0.7805], ["H", "4e", 0.2523, 0.5765, 0.1697], ["H", "4e", 0.2419, 0.1331, 0.5119], ["H", "4e", 0.3601, 0.6386, 0.5959], ["H", "4e", 0.3413, 0.6383, 0.2939], ["H", "4e", 0.4349, 0.0486, 0.8129], ["H", "4e", 0.4807, 0.1897, 0.7166], ["C", "4e", 0.204, 0.2007, 0.9331], ["C", "4e", 0.3557, 0.2101, 0.5324], ["P", "4e", 0.3604, 0.6749, 0.9763], ["O", "4e", 0.1298, 0.2304, 0.82], ["O", "4e", 0.1654, 0.1061, 0.9667], ["O", "4e", 0.1911, 0.6067, 0.8512], ["O", "4e", 0.2394, 0.573, 0.247], ["O", "4e", 0.2345, 0.7128, 0.4684], ["O", "4e", 0.4228, 0.2466, 0.1537], ["O", "4e", 0.4258, 0.5959, 0.6767], ["O", "4e", 0.426, 0.6008, 0.0887]], "relaxed_in": "r²SCAN+rVV10", "starting_structure": "a measured one from the Crystallography Open Database"}, "values": {"mean_charges_e": {"Ba": 1.71, "H": 0.56, "C": 0.84, "P": 3.62, "O": -1.37}, "charges_of_unlike_sites_e": {"H1": 0.66, "H2": 0.63, "H3": 0.07, "H4": 0.65, "H5": 0.62, "H6": 0.63, "H7": 0.65, "C1": 1.75, "C2": -0.07, "O1": -1.29, "O2": -1.29, "O3": -1.49, "O4": -1.26, "O5": -1.55, "O6": -1.22, "O7": -1.28, "O8": -1.55}, "mean_basin_volumes_Å3": {"Ba": 23.3, "H": 2.5, "C": 6.6, "P": 3.6, "O": 16.6}}, "ground_state": {"method": "r²SCAN+rVV10", "program": "our DFT code", "energy_above_hull_meV_per_atom": 95, "magnetic_order": "none"}, "run_times": {"this_property": ["Our DFT code, r²SCAN+rVV10 single point with Bader charges (76 atoms, 54 k-points): 57 s on 16 vCPUs (AMD EPYC)."]}}